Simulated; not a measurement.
{"formula": "CaYPt4Si4", "space_group": "P4mm", "property": "surface energy and work function", "of": {"face": "(1 0 1)", "terminations": ["Ca (out of CaY), with PtSi at 0.95 Å beneath it as cut", "Y (out of CaY), with PtSi at 0.94 Å beneath it as cut"]}, "method": {"name": "r²SCAN on a slab", "program": "dft", "known_error": "In our r²SCAN tests, work functions were 0.2 eV too low on average and up to 0.7 (37 faces of 16 crystals), and five elements' mean surface energies within 21% of measurement; compounds' are untested."}, "notes": ["The surface stress is rough: in our test on one face of a metal, it went from 0.8 to 1.9 N/m with the mesh and the thickness.", "The cut shares one plane's atoms unevenly between the two sides, and a face that ends in a whole plane can have very different values.", "The cut breaks 11.1 Ca–Pt (3.20 to 3.27 Å), 11.1 Y–Pt (3.17 to 3.28 Å), 8.9 Pt–Si (2.42 to 2.47 Å), 6.7 Ca–Si (3.19 to 3.22 Å), 6.7 Y–Si (3.18 to 3.21 Å) and 4.5 Pt–Pt (2.96 Å) bonds per nm², for the two new faces together.", "The slab's two sides differ, so its energy and stress are their means, and any pair of numbers is in the order of the terminations.", "The slab is bare and stoichiometric. A learned potential (PET-OMat) chose its cut and starting positions, from which r²SCAN relaxed it, with its middle held. A reconstruction may have been missed, and no other thickness was tried.", "The values leave out spin–orbit coupling."], "structure": {"cell": {"a": 4.181, "c": 9.881}, "sites": [["Ca", "1a", 0, 0, 0], ["Y", "1b", 0.5, 0.5, 0.4903], ["Pt", "1a", 0, 0, 0.3749], ["Pt", "1b", 0.5, 0.5, 0.1241], ["Pt", "2c", 0.5, 0, 0.7456], ["Si", "1a", 0, 0, 0.6157], ["Si", "1b", 0.5, 0.5, 0.8793], ["Si", "2c", 0.5, 0, 0.2481]], "relaxed_in": "r²SCAN", "starting_structure": "a calculated one, made by putting other elements into a structure from the Materials Project or the Crystallography Open Database and relaxing it with the learned potential PET-OMat", "slab": {"atoms": 30, "thickness_A": 11.6, "surface_cell": {"a": 4.18, "b": 10.73, "gamma": 90.0}}}, "values": {"mean_surface_energy_J_per_m2": 1.33, "work_function_eV": [3.29, 3.39], "mean_tensile_surface_stress_averaged_over_directions_N_per_m": 1.2, "outer_atoms_move_out_from_slab_middle_A": [{"Ca": -0.22}, {"Y": -0.32}]}, "ground_state": {"method": "r²SCAN", "program": "dft", "energy_above_hull_meV_per_atom": 0, "magnetic_order": "none"}, "notes_on_the_results": {"notes": ["Another cut of this face gives 1.37 J/m², as the mean of its two sides."]}, "run_times": {"this_property": ["The learned potential PET-OMat, first guess at the structure, which DFT may not use (10 atoms): 10 s on 4 vCPUs (AMD EPYC).", "The learned potential PET-OMat, screening and relaxations of candidate slabs, 4 runs (at most 112 atoms): from 42 s (1 face) to 4.8 min (13 faces) on 16 vCPUs, summing to 7.3 min.", "r²SCAN relaxation in a fixed cell (30 atoms, 36 k-points, cell with vacuum, 6 steps): 6 s on one H100 GPU.", "r²SCAN relaxation in a fixed cell (20 atoms, 81 k-points, cell with vacuum, 4 steps): 34 s on 16 vCPUs (AMD EPYC).", "r²SCAN single point, 3 runs: from 16 s (10 atoms, 1,248 k-points) to 54 s (30 atoms, 78 k-points, cell with vacuum) on 16 vCPUs (AMD EPYC), summing to 92 s.", "r²SCAN single point, 2 runs: 37 s (10 atoms, 1,183 k-points) and 51 s (20 atoms, 169 k-points, cell with vacuum) on 4 vCPUs (Intel Xeon).", "r²SCAN relaxation in a fixed cell, 3 runs (cell with vacuum): from 62 s (40 atoms, 49 k-points, 4 steps) to 94 s (30 atoms, 36 k-points, 6 steps) on 16 vCPUs (Intel Xeon), summing to 4.0 min.", "r²SCAN single point, 4 runs: from 38 s (20 atoms, 700 k-points) to 81 s (30 atoms, 78 k-points, cell with vacuum) on 16 vCPUs (Intel Xeon), summing to 4.5 min.", "Together these used 4.9 vCPU-hours and 6 s of an H100.", "These runs were for 5 cuts of its faces together."]}}